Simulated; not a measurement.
{"formula": "Cs3Pb2SnCl9", "space_group": "P-3m1", "property": "Mössbauer parameters", "of": {"nucleus": "119Sn"}, "method": {"name": "r²SCAN+rVV10", "program": "dft", "known_error": "In our tests its isomer shifts missed 27 measured ones by 0.12 mm/s on average, and its splittings were typically a quarter off, and too large for tin(II)."}, "notes": ["The parameters are for atoms at rest. Velocities are for the γ ray of 23.87 keV. The splitting has the sign of eQVzz, for the excited level's tabulated quadrupole moment Q of −132 mb (Stone, IAEA, INDC(NDS)-0833, 2021).", "The isomer shift is against CaSnO₃ or SnO₂, from the density at the nucleus by a straight line that is fitted to the measured shifts of 27 sites. How well it ranks similar crystals hasn't been tested.", "Spin–orbit coupling is left out, which can move the gradients at and beside Pb and Sn. In our tests it moved some heavy elements' by next to nothing, and Bi's in Bi₂Se₃ by over half.", "The remaining notes are on the crystal's structure and ground state.", "Without spin–orbit coupling, the gap in r²SCAN+rVV10 of a compound of Pb, Bi or Po can be far wider than the real one, as it is in PbTe and Bi₂Te₃.", "With spin–orbit coupling a gap in r²SCAN+rVV10 is usually too narrow, so it needn't be nearer the real one than the gap without."], "structure": {"cell": {"a": 7.91, "c": 9.687}, "sites": [["Cs", "1a", 0, 0, 0], ["Cs", "2d", "1/3", "2/3", 0.3334], ["Pb", "2d", "1/3", "2/3", 0.8305], ["Sn", "1b", 0, 0, 0.5], ["Cl", "3e", 0.5, 0, 0], ["Cl", "6i", 0.1646, 0.8354, 0.6641]], "relaxed_in": "r²SCAN+rVV10", "starting_structure": "a calculated one from the Alexandria database"}, "values": {"sites": {"Sn": {"isomer_shift_mm_per_s": 4.25, "quadrupole_splitting_mm_per_s": -0.01, "Vzz_1e21_V_per_m2": 0.074, "asymmetry": 0, "Vzz_axis": "along c"}}}, "ground_state": {"method": "r²SCAN+rVV10", "program": "dft", "energy_above_hull_meV_per_atom": 28, "magnetic_order": "none"}, "notes_on_the_results": {"notes": ["By Löwdin's projections, Sn's valence shell holds 1.90 s and 1.38 p electrons, of which the p orbital along the axis of Vzz holds 0.46 electrons, and the two across it 0.46 each on average. These counts move charge from anions to cations, so they compare only between sites with like neighbours, and to about 0.03 electron. In our tests an imbalance of under 0.2 electron followed the gradient poorly. In a few test crystals an s electron was worth about +3.6 mm/s of shift, and a p electron −0.4."]}, "run_times": {"this_property": ["r²SCAN+rVV10 single point with electric field gradients (15 atoms, 100 k-points): 49 s on 4 vCPUs (Intel Xeon).", "r²SCAN+rVV10 single point (15 atoms, 100 k-points): 68 s on 4 vCPUs (Intel Xeon).", "Together these used 7.8 vCPU-minutes."]}}